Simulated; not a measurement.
{"formula": "CrNi3Pt", "space_group": "C2/m", "property": "magnetocrystalline anisotropy and orbital moments", "method": {"name": "r²SCAN with spin–orbit coupling, in the projected form, by second variation, summed by tetrahedra, without the spins' canting", "program": "dft", "known_error": "On 20 ferromagnetic metals in our tests, given their measured structures and orders, it had the measured easy direction for 16 and the anisotropy constant within a factor of two for 10, but another order can reverse its sign. r²SCAN has no unique form for spins that can tilt. On 60 random magnets with small cells, in the DFT code but with smearing, older PAW data and coarser k-meshes, the spin–orbit part in its multicollinear form, which we trust less, differed from the projected form's by a median of 21%, and had the other sign for 6."}, "notes": ["The anisotropy field is 2K/M, the magnetic hardness is √(K/μ₀M²), and the bound on the energy product is for a coercivity as large as that field.", "With so heavy an element, second variation can be a third off a self-consistent result.", "The anisotropy is for 0 K, and includes the dipolar energy. We haven't tested the orbital moments against measurements.", "The remaining notes are on the crystal's structure and ground state.", "r²SCAN puts the magnetic metals Cr, Fe and Co too low in energy beside many of their compounds, so one that has been made can seem unstable, most of all where that element is among its competing phases.", "r²SCAN can give a metal moments that are too large, or that the real one lacks, and can choose the wrong order."], "caution": "The crystal's structure or ground state is in some doubt; see the notes after the results.", "values": {"anisotropy_constant_MJ_per_m3": 2.23, "anisotropy_energy_meV_per_magnetic_atom": 0.21, "easy_axis": "[−0.07 0 1]", "hard_axis": "[1 0 0.94]", "direction_is_clear_of_the_k_point_error": true, "anisotropy_field_T": 14, "magnetic_hardness_parameter": 4.04, "bound_on_the_energy_product_kJ_per_m3": 34, "spin_magnetisation_T": 0.41, "orbital_moments_μB": {"spins along [−0.07 0 1]": {"Cr": 0.043, "Ni1": 0.046, "Ni2": 0.051, "Ni3": 0.041, "Pt": 0.032}, "spins along b": {"Cr": 0.014, "Ni1": 0.04, "Ni2": 0.054, "Ni3": 0.032, "Pt": 0.046}}}, "structure": {"cell": {"a": 13.248, "b": 3.611, "c": 5.164, "beta": 101.21}, "sites": [["Cr", "4i", 0.0006, 0, 0.264], ["Ni", "4i", 0.2021, 0, 0.8394], ["Ni", "4i", 0.206, 0, 0.3608], ["Ni", "4i", 0.3959, 0, 0.4486], ["Pt", "4i", 0.3945, 0, 0.9475]], "relaxed_in": "r²SCAN", "starting_structure": "a calculated one from the Alexandria database"}, "ground_state": {"method": "r²SCAN", "program": "dft", "energy_above_hull_meV_per_atom": 104, "magnetic_order": "ferrimagnetic"}, "notes_on_the_results": {"notes": ["In the calculated order, spins are opposed in all of the Cr–Cr pairs at 2.44 Å and in none of the Ni2–Ni2 pairs at 2.46 Å. An element's sites are numbered as they come in the structure. The real crystal's pattern can be another.", "Spin–orbit coupling is added to the collinear state by second variation. In r²SCAN the spin moments within atomic spheres are Cr ±2.70; Ni1 0.78 and 0.75; Ni2 0.85 and 0.79; Ni3 0.65 and 0.58; Pt 0.15 μB. The magnetic atoms are taken to be those of Cr, Ni1, Ni2 and Ni3.", "The easiest direction is [−0.07 0 1]. Spins along b cost 0.211 meV per magnetic atom more, and along [1 0 0.94], the hardest, 0.272. The barrier between the first two is K = 2.23 MJ/m³, to within about 0.19 from the k-points and how they are summed.", "In meV per magnetic atom, the energy along b less that along [−0.07 0 1] is made of +0.268 from spin–orbit coupling in second variation with smearing, −0.035 from removing the smearing and −0.022 from the dipolar fields between the atoms (without a sample's shape). Half the change in each element's spin–orbit energy is Cr −0.022, Ni +0.052, Pt +0.222. That splits what two elements cause together equally between them, and would add up to the first part if second order were exact.", "Orbital moments are means over a site's atoms, projected on orthogonalised (Löwdin) atomic orbitals, in second variation, and positive where parallel to the atom's spin.", "The dipolar part is summed over the spin density of the run without spin–orbit coupling. It leaves out each atom's field on itself, taking an atom to be all the points that lie nearest to it.", "In its projected form, r²SCAN sees the spin density only along the direction that is being tested, so a tilt of the spins away from that direction has no exchange field. Symmetry lets the spins cant when they lie along some of these directions. The projected form leaves out the energy of that canting, which can exceed the whole anisotropy, and reverse its sign.", "The finest k-mesh has 10,368 points. The directions' energies are summed on it by tetrahedra, which have no smearing but converge more slowly with the k-mesh. The density, the spin and orbital moments and the elements' shares have a Gaussian smearing of 0.1 eV. The PAW data and the cutoff, of 627 eV, are the defaults of the DFT code.", "The remaining notes are on the crystal's structure and ground state.", "In its magnetic order, a distortion shifts atoms by up to 0.02 Å, which is averaged out in the structure that is given."]}, "run_times": {"this_property": ["r²SCAN single point (10 atoms, 384 k-points, spin-polarised): 1.9 min on 8 vCPUs (Intel Xeon).", "NumPy and SciPy, dipolar sum over the spin density: 6 s on 8 vCPUs (Intel Xeon).", "r²SCAN single point with force-theorem magnetic anisotropy, continued from the converged state, 2 runs (10 atoms, 384 k-points, spin-polarised): 15 min (3,072-point k-mesh for the non-self-consistent bands) and 38 min (10,368-point k-mesh for the non-self-consistent bands) on 8 vCPUs (Intel Xeon).", "Together these used 7.4 vCPU-hours."]}}